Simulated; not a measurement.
{"formula": "AuNb4Te8", "space_group": "R-3m", "property": "plasma frequency and Fermi velocity", "method": {"name": "r²SCAN+rVV10", "program": "The DFT code and BoltzTraP2 26.3.1", "known_error": "In our tests on 28 metals, its plasma frequencies missed the measured ones by 13% in the median and were mostly too high, most of all in the magnets Fe and FeSn, at 1.7 and 2.6 times the measured."}, "notes": ["BoltzTraP2 interpolated the bands from 515 irreducible k-points. The sums over the Fermi surface are at 300 K, without spin–orbit coupling. The plasma frequency is Drude's, unscreened. All electrons are taken to have one mean free path λ, which isn't calculated. Correlations that make electrons heavier are left out.", "These are the figures of the magnetic order that is given, and can change much with that order."], "caution": "The crystal's structure or ground state is in some doubt; see the notes after the results.", "values": {"plasma_frequency_eV": 2.45, "rms_fermi_velocity_1e5_m_per_s": 3.37, "resistivity_times_mean_free_path_1e-16_ohm_m2": 29.8, "lowest_plasma_frequency_eV": 1.37, "highest_plasma_frequency_eV": 2.84, "resistivity_times_mean_free_path_along_best_axis_1e-16_ohm_m2": 23.0, "resistivity_times_mean_free_path_along_worst_axis_1e-16_ohm_m2": 73.4, "spin_polarisation_of_current_percent": -27}, "structure": {"cell": {"a": 7.347, "c": 23.03}, "sites": [["Au", "3a", 0, 0, 0], ["Nb", "3b", 0, 0, 0.5], ["Nb", "9d", 0.5, 0, 0.5], ["Te", "6c", 0, 0, 0.247], ["Te", "18h", 0.1657, 0.8343, 0.0871]], "relaxed_in": "r²SCAN+rVV10", "starting_structure": "a calculated one from the Alexandria database"}, "ground_state": {"method": "r²SCAN+rVV10", "program": "dft", "energy_above_hull_meV_per_atom": 128, "magnetic_order": "ferromagnetic", "kind_of_order_is_decided_in_this_method": false}, "notes_on_the_results": {"notes": ["The plasma frequency is 2.84 eV in the ab plane and 1.37 along c, with a root mean square of 2.45.", "The resistivity times λ is 23.0 × 10⁻¹⁶ Ω m² in the ab plane and 73.4 along c, with a harmonic mean of 29.8.", "The mean plasma frequency is 1.48 eV for the majority spin and 1.95 eV for the minority spin, which add in squares. In these sums the two spins have 0.28 and 0.28 states per eV and atom, with root-mean-square velocities of 2.90 and 3.77 × 10⁵ m/s. With one relaxation time, the current's spin polarisation is 27%, in favour of the minority spin.", "The remaining notes are on the crystal's structure and ground state.", "The magnetic order is undecided, since the lowest states are too close to rank with confidence. DFT often gives a metal weak moments that the real one lacks, so this one's may not be real."]}, "run_times": {"this_property": ["r²SCAN+rVV10 single point with band energies, 7 runs (13 atoms, 400 k-points, spin-polarised): from 39 s (bands at 28 k-points) to 2.4 min (bands at 515 k-points) on 16 vCPUs (Intel Xeon), summing to 11 min.", "BoltzTraP2, band interpolation and Boltzmann transport, 4 runs (13 atoms, 10 bands): from 4 s (28 irreducible k-points) to 6 s (515 irreducible k-points) on 4 vCPUs (AMD EPYC), summing to 19 s.", "Together these used 3.1 vCPU-hours."]}}